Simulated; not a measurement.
{"formula": "ReO3", "space_group": "Pm-3m", "property": "relaxed structure and formation energy", "method": {"name": "r²SCAN", "program": "our DFT code", "known_error": "On oxides and halides in our tests, it missed measured formation enthalpies by 0.07 eV per atom and volumes by 1% on average. Its competing phases and elements may have used any of our builds. Put on one zero, their energies agreed within 0.13 meV per atom in nine of ten, but about one magnetic run in fifty ended in another state."}, "notes": ["A learned potential took the relaxation's first steps, and DFT finished it. No distortion of lower symmetry was looked for, except any that an order of spins or orbitals brings, so the crystal may be unstable against one.", "The values with spin–orbit coupling rest on a further run, with no atom moved. All the others leave it out. In our tests on six compounds, our DFT code and VASP differed by 0.01 eV per atom on average in the coupling's effect on the formation energy.", "The hull is built from a list of measured and predicted phases of these elements, in the same method. Most of those were relaxed by a learned potential and then loosely by DFT, which in a few left the potential's cell as it was.", "In our tests the cohesive energies of 22 transition metals missed by 0.4 eV per atom on average, and a compound carries its elements' errors in proportion.", "The states at the Fermi level are averaged over about 0.1 eV.", "The formation energy is relative to hcp Re and O₂ molecules."], "structure": {"cell": {"a": 3.746}, "sites": [["Re", "1a", 0, 0, 0], ["O", "3d", 0.5, 0, 0]], "relaxed_in": "r²SCAN", "before_relaxation": {"source": "a measured one from the Crystallography Open Database", "space_group": "Pm-3m", "cell": {"a": 3.734}, "sites": [["Re", "1a", 0, 0, 0], ["O", "3d", 0.5, 0, 0]]}}, "values": {"formation_energy_eV_per_atom": -1.765, "energy_above_hull_meV_per_atom": 0, "cohesive_energy_eV_per_atom": 5.78, "band_gap_eV": 0.0, "states_at_fermi_level_per_eV_per_atom": 0.21, "unenhanced_sommerfeld_coefficient_mJ_per_K2_per_mol_of_atoms": 0.49, "density_g_per_cm3": 7.4, "volume_Å3_per_atom": 13.14, "magnetic_order": "none", "list_of_orders": [{"order": "parallel spins", "energy_meV_per_magnetic_atom": -6.7}, {"order": "no moments", "energy_meV_per_magnetic_atom": 0}], "formation_energy_with_spin_orbit_eV_per_atom": -1.752, "band_gap_with_spin_orbit_eV": 0.0, "states_at_fermi_level_with_spin_orbit_per_eV_per_atom": 0.21, "dimensions_of_bonding": 3, "is_polar": false, "nearest_neighbours_Å": {"Re–O": 1.87}, "neighbours": {"Re": "6 O at 1.87 Å [ReO₆ octahedron]", "O": "2 Re at 1.87 Å (180° apart)"}, "shortest_distances_of_other_pairs_Å": {"Re–Re": 3.75}, "lowest_mixture_of_other_formulas": [{"formula": "Re2O7", "space_group": "P2_12_12_1", "share_of_atoms": 0.75, "formation_energy_eV_per_atom": -1.64, "structure_is_from": "the Materials Project"}, {"formula": "ReO2", "space_group": "Pbcn", "share_of_atoms": 0.25, "formation_energy_eV_per_atom": -1.644, "structure_is_from": "the Materials Project"}], "energy_above_that_mixture_meV_per_atom": -124}, "measured": ["Measured at an unlisted temperature: a = 3.734 Å (Meisel, Zeitschrift für anorganische und allgemeine Chemie, 1932; COD 1010031). Cells that old were often given in kX units, and so may be 0.2% too short. The relaxed volume is 1.0% larger.", "The measured enthalpy of formation is −1.525 ± 0.022 eV per atom, at 298 K, from vapour pressures by Knudsen effusion, taken here to be of the form with space group Pm-3m (Battles et al., AEC-NASA Tech Brief 69-10645, 1969).", "The measured bulk modulus is 211 GPa (quoted by Mittal et al., arXiv:1711.07267, 2017).", "The measured pressure of the first change of structure is 0.52 GPa, to a tetragonal P4/mbm structure, at room temperature, by x-ray and neutron diffraction (quoted by Božin et al., arXiv:1206.7116, 2012).", "The measured standard entropy is 17.31 J/(K·mol of atoms), at 298 K, by low-temperature calorimetry (Bureau of Mines, NTIS PB 263 566, 1976).", "The measured resistivity is 6.95 μΩ cm, at 300 K, by electrical transport measurements, on a single crystal (Chen et al., arXiv:2104.03799, 2021).", "Another published value of the resistivity is about 9.2 μΩ cm, at room temperature, on a single crystal (quoted by Rimal et al., arXiv:2508.10885, 2025).", "The measured plasma energy is 5.5 eV, by Drude analysis of optical data, on a bulk sample (assessed by Ghosh et al., Journal of the American Chemical Society, 2019).", "The measured Sommerfeld coefficient is 2.8 mJ/K² per mole of formula units, below 4 K, by quasi-adiabatic calorimetry, on a single crystal (Rodriguez et al., arXiv:0812.1187, 2008).", "A measured enthalpy of formation is usually for about 298 K, and from the elements in their standard states. It includes zero-point motion and the heat that the compound and its elements take up from 0 K, which a calculated formation energy leaves out.", "Measured: Sommerfeld coefficient 0.7 mJ/(K² mol of atoms) (below 4 K, by quasi-adiabatic calorimetry, on a single crystal).", "Measured: band gap 0 eV (metallic, no gap).", "Measured: density 7.38 g/cm³ (D0_9).", "Measured: density 7.43 g/cm³.", "Measured: density 7.4 g/cm³.", "Measured: formation enthalpy -611.3 kJ/mol, or -1.584 eV/atom (298 K).", "Measured: formation enthalpy -605 kJ/mol (298 K).", "Measured: formation enthalpy -1.583 eV/atom (cubic, 298 K).", "Measured: volume 13.02 Å³/atom (diffraction)."], "notes_on_the_results": {"notes": ["Through its 6 O, Re shares corners with 6 Re (Re–O–Re 180°).", "Another structure of this formula, one from the Materials Project in space group P4/mbm, lies 3 meV per atom above the crystal, which counts as a tie, and has nearly the same volume.", "The relaxed crystal is itself among the listed phases, one from the Materials Project, and the Materials Project or the COD lists a sample in its space group.", "This is the lowest state found from five collinear starts. The list's distances and energies, per Re, are from rougher runs with fewer k-points, on the structure relaxed from parallel spins. With the two compared states relaxed and with the full k-points, none of them keeps its moments."]}, "run_times": {"relaxation_and_ground_state": ["Our DFT code, r²SCAN single point, 8 runs: from 4 s (4 atoms, 432 k-points, light settings) to 7 s (8 atoms, 250 k-points, spin-polarised, light settings) on 4 vCPUs (AMD EPYC), summing to 42 s.", "Our DFT code, r²SCAN relaxation, 2 runs (4 atoms): 4 s (686 k-points, 2 steps) and 10 s (4,000 k-points, 5 steps) on 4 vCPUs (AMD EPYC).", "Our DFT code, r²SCAN relaxation, 2 runs (4 atoms, 4,000 k-points, spin-polarised): 6 s (5 steps) and 7 s (4 steps) on 16 vCPUs (AMD EPYC).", "Our DFT code, r²SCAN single point with band energies (4 atoms, 864 k-points, bands at 146 k-points): 4 s on 4 vCPUs (AMD EPYC).", "Our DFT code, r²SCAN single point with density of states (4 atoms, 2,916 k-points): 5 s on 4 vCPUs (AMD EPYC).", "Our DFT code, r²SCAN+SOC single point with density of states (4 atoms, 2,916 k-points): 8 s on 16 vCPUs (AMD EPYC).", "Together these used 9.9 vCPU-minutes."]}}